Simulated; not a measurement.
{"material": "amorphous Ge₃₄As₂₈Te₃₈", "nominal_atomic_percent": {"As": 28.0, "Ge": 34.0, "Te": 38.0}, "how_its_cells_were_made": "A learned potential (a NEP) cooled 6 melts of about 100 atoms (starting temperature 1200 K) at 0.7 K/ps, under 0.3 GPa, and another, PET-MAD, annealed them. VASP, in r²SCAN+rVV10 without spin, then relaxed each glass's atoms and volume at 0 K. The melts were cooled under a load, which was chosen to bring six trial glasses near their measured densities. So fast a quench leaves more disorder than a real glass has, and the composition may really crystallise or unmix.", "cell": "Number 1 of 6. One cell's values scatter about the glass's.", "atoms_in_the_cell": {"As": 28, "Ge": 34, "Te": 38}, "structure": {"method": "A learned potential's quench, last relaxed in r²SCAN+rVV10 by our DFT code.", "cubic_cell_side_angstrom": 14.463, "positions_angstrom": {"As": [[11.19, 13.56, 10.87], [2.4, 12.03, 1.65], [5.46, 12.89, 8.53], [4.18, 0.32, 11.46], [5.19, 4.19, 7.38], [12.08, 3.75, 2.87], [12.91, 12.7, 3.55], [4.04, 1.94, 0.65], [4.46, 2.19, 6.14], [13.37, 5.56, 11.65], [0.37, 13.49, 4.84], [7.37, 0.88, 10.29], [7.52, 1.87, 12.63], [4.2, 0.71, 2.79], [12.59, 6.04, 6.0], [6.02, 12.31, 3.88], [5.25, 5.77, 5.42], [6.08, 13.28, 10.86], [1.77, 6.42, 6.98], [5.2, 1.98, 9.89], [11.64, 1.54, 3.83], [12.88, 11.96, 9.91], [10.24, 2.14, 5.75], [11.17, 0.85, 0.18], [3.15, 5.19, 1.42], [14.09, 4.28, 9.65], [8.0, 9.37, 5.16], [13.47, 12.47, 14.0]], "Ge": [[4.71, 12.93, 1.93], [7.59, 4.99, 5.11], [4.08, 6.69, 14.19], [4.26, 9.22, 14.33], [9.51, 11.3, 5.19], [1.91, 14.12, 2.97], [5.8, 3.43, 1.57], [8.1, 2.62, 4.67], [5.5, 0.73, 13.5], [12.09, 3.18, 8.7], [13.99, 6.18, 8.06], [2.85, 8.1, 10.75], [13.62, 1.13, 5.35], [6.6, 7.68, 10.19], [3.22, 12.18, 9.07], [13.43, 9.87, 11.16], [10.01, 10.57, 1.46], [11.02, 4.3, 6.73], [11.98, 3.18, 0.43], [9.87, 7.92, 4.47], [10.75, 7.67, 6.82], [12.51, 14.39, 12.78], [11.35, 11.23, 13.94], [11.0, 4.92, 11.78], [2.75, 10.5, 3.55], [0.06, 3.57, 2.93], [6.62, 10.01, 3.23], [12.93, 14.03, 1.42], [1.31, 9.66, 11.87], [13.76, 10.6, 2.3], [10.59, 11.02, 8.49], [0.42, 13.44, 10.45], [2.83, 8.2, 8.3], [6.74, 10.91, 7.51]], "Te": [[11.61, 8.77, 2.5], [9.45, 12.65, 2.92], [9.55, 12.26, 12.38], [10.18, 4.93, 14.22], [7.96, 2.02, 2.14], [6.78, 1.03, 6.26], [11.83, 10.45, 6.1], [8.68, 6.1, 3.05], [7.7, 9.52, 0.86], [14.19, 3.97, 13.59], [8.24, 7.62, 12.68], [6.26, 12.85, 14.37], [12.02, 8.87, 13.1], [12.97, 8.44, 8.96], [4.0, 11.78, 5.45], [4.92, 9.52, 11.4], [2.44, 12.07, 11.68], [8.15, 9.9, 9.57], [0.59, 9.29, 4.25], [1.48, 8.9, 14.31], [8.73, 5.43, 7.43], [5.29, 8.25, 7.54], [9.85, 6.88, 10.58], [8.97, 12.86, 7.23], [2.77, 4.48, 8.4], [5.95, 3.79, 11.7], [10.51, 2.63, 10.66], [0.08, 1.2, 11.78], [6.5, 5.49, 0.05], [1.81, 14.27, 8.4], [4.29, 3.79, 3.84], [4.44, 8.55, 2.96], [0.57, 1.23, 1.31], [0.84, 3.1, 5.35], [12.79, 0.78, 7.83], [0.89, 5.97, 2.31], [3.1, 5.78, 11.88], [1.63, 10.5, 7.87]]}}, "density": {"method": "The volume that VASP's r²SCAN+rVV10 gave after the learned potential's quench.", "known_error": "It was about 4% under the measured density in 32 chalcogenide glasses and films.", "g_per_cm3": 5.17}, "thermal_conductivity": {"method": "Calculated by the harmonic theory of Allen and Feldman, in r²SCAN+rVV10 without spin, by our plane-wave PAW DFT code. That relaxed the cell's atoms again at its volume, to 0.003 eV/Å, and found its force constants by perturbation theory, at 300 eV and Γ. They were interpolated to 4×4×4 wavevectors. The long-ranged forces of the Born charges are left out in this cell, where the filled and empty levels at that k-point, which may be a defect's, lie within 0.5 eV, and the levels there are smeared by 0.05 eV. A mode's diffusivity sums its couplings to the others by the heat flux, and we gave that sum's delta function a Gaussian's standard deviation of 0.37 meV, which is four spacings of the lower half of the modes. The modes have Bose–Einstein statistics, and the structure is frozen at every temperature. Anharmonicity, the long free paths of sound waves, any electrons' heat and a film's interfaces are left out.", "known_error": "It usually reads low, and it failed its check on changes. For about 35 chalcogenide glasses and films at room temperature, it gave a median of about 0.75 of the measured value, and 0.6 to 1.15 for eight in ten. Most bulk selenides read about 0.7, as did Ge₂Sb₂Te₅, the best-measured film, while one laboratory's films and two Te-rich glasses mostly read high. It followed the changes among bulk Ge–Ga–Se glasses, but among like tellurides it did worse than assuming none. Other temperatures are unchecked, and many such glasses soften or crystallise below 600 K.", "at_300_k_w_per_m_k": 0.147, "along_x_y_and_z_at_300_k_w_per_m_k": [0.159, 0.131, 0.15], "by_temperature_w_per_m_k": {"100 K": 0.135, "150 K": 0.142, "200 K": 0.144, "250 K": 0.146, "300 K": 0.147, "400 K": 0.147, "500 K": 0.148, "600 K": 0.148}}, "run_times": ["r²SCAN+rVV10 relaxation, perturbation theory and Allen–Feldman sums in our DFT code (100 atoms): 1,065 s on 16 vCPUs (AMD EPYC)."]}